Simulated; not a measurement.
{"series": "Core levels after adsorption of OHx on hydroxylated monoclinic ZrO₂(-111), with 4.5 bridging OH per nm²", "what_changes": "the number of H", "about": "These values are gathered from the members' own records, and the series may have further members that aren't given here. A pair of members is compared in the methods that have both. The methods disagree on it if two put it in opposite orders, each by more than any stated margin, and it's otherwise too close to tell if one is within that margin. Signs are counted likewise. A percentage is null where the mean size is within the margin. Agreement between methods doesn't show that they're right.", "quantities": [{"quantity": "O 1s binding energy from the clean face's vacuum level, in eV", "methods_and_checks": ["Plane-wave PAW DFT in VASP 6.6.1, as the difference of total energies with and without a core hole, corrected on a surface for the hole's periodic images. Each functional takes the same structure, which r²SCAN+rVV10 in our DFT code relaxed, mostly from a learned potential's proposal. Each element's binding energies are tied to one measured line, so the functionals' agreement on their size shows little, and it's their changes between members that test them. The runs have a frozen core, and on our test molecules r²SCAN's 2p shifts of Al, Si, P and S were on average 6 to 7% larger than all-electron PySCF's, by up to 0.6 eV, and some metals' were off by as large a share or more. A small shift whose initial- and final-state parts nearly cancel can be off by a larger one. A member with unlike atoms of an element gives the sort that its note names. Unless the quantity names an element, that atom can be of another element from one member to the next, as the one that binds comes first. Outside metals each face has its own zero, its vacuum level, so a change of binding energy between faces includes that of their potentials, and spectra wouldn't show it as it stands. Members can differ in their site and coverage, and their own records have the known errors."], "members": [{"member": "O", "note": "1s of O, bonded to O and 3 Zr of the surface; its own record has a doubt; its sort is unchecked against measurements. Its energy was slow to settle, probably as electrons drifted into a level that the hole pulls down, so every functional's value may include some or all of that transfer.", "r²SCAN": 536.97, "HSE06": 537.0, "PBEsol": 537.15}, {"member": "H2O", "note": "1s of O in H2O, bonded to 2 H, and to Zr of the surface; its sort is unchecked against measurements", "r²SCAN": 537.59, "HSE06": 537.6, "PBEsol": 537.54}], "agreement": {"margin": 0.1, "all methods": {"on_each_member's_sign": {"agree": 2, "disagree": 0}, "on_each_pair's_order": {"agree": 1, "disagree": 0}}, "HSE06 against r²SCAN": {"on_each_member's_sign": {"agree": 2, "disagree": 0}, "on_each_pair's_order": {"agree": 1, "disagree": 0}, "mean_difference": 0.02, "mean_absolute_difference_as_percent_of_the_mean_size": 0.0, "mean_absolute_difference_in_changes_between_members_as_percent_of_their_mean_size": 3.2}, "PBEsol against r²SCAN": {"on_each_member's_sign": {"agree": 2, "disagree": 0}, "on_each_pair's_order": {"agree": 1, "disagree": 0}, "mean_difference": 0.065, "mean_absolute_difference_as_percent_of_the_mean_size": 0.0, "mean_absolute_difference_in_changes_between_members_as_percent_of_their_mean_size": 37.1}}}, {"quantity": "shift from the substrate's own line, of a surface atom that the species has changed, in eV", "methods_and_checks": ["Plane-wave PAW DFT in VASP 6.6.1, as the difference of total energies with and without a core hole, corrected on a surface for the hole's periodic images. Each functional takes the same structure, which r²SCAN+rVV10 in our DFT code relaxed, mostly from a learned potential's proposal. Each element's binding energies are tied to one measured line, so the functionals' agreement on their size shows little, and it's their changes between members that test them. The runs have a frozen core, and on our test molecules r²SCAN's 2p shifts of Al, Si, P and S were on average 6 to 7% larger than all-electron PySCF's, by up to 0.6 eV, and some metals' were off by as large a share or more. A small shift whose initial- and final-state parts nearly cancel can be off by a larger one. A member with unlike atoms of an element gives the sort that its note names. Unless the quantity names an element, that atom can be of another element from one member to the next, as the one that binds comes first. Outside metals each face has its own zero, its vacuum level, so a change of binding energy between faces includes that of their potentials, and spectra wouldn't show it as it stands. Members can differ in their site and coverage, and their own records have the known errors."], "members": [{"member": "O", "note": "3d5/2 of surface Zr bonded to 7 O, and to O of the species; its sort is unchecked against measurements", "r²SCAN": 0.18, "HSE06": 0.19, "PBEsol": 0.17}, {"member": "H2O", "note": "3d5/2 of surface Zr bonded to 6 O, and to O of the species; its sort is unchecked against measurements", "r²SCAN": 0.33, "HSE06": 0.36, "PBEsol": 0.31}], "agreement": {"margin": 0.1, "all methods": {"on_each_member's_sign": {"agree": 2, "disagree": 0}, "on_each_pair's_order": {"agree": 1, "disagree": 0}}, "HSE06 against r²SCAN": {"on_each_member's_sign": {"agree": 2, "disagree": 0}, "on_each_pair's_order": {"agree": 1, "disagree": 0}, "mean_difference": 0.02, "mean_absolute_difference_as_percent_of_the_mean_size": 7.8, "mean_absolute_difference_in_changes_between_members_as_percent_of_their_mean_size": 13.3}, "PBEsol against r²SCAN": {"on_each_member's_sign": {"agree": 2, "disagree": 0}, "on_each_pair's_order": {"agree": 1, "disagree": 0}, "mean_difference": -0.015, "mean_absolute_difference_as_percent_of_the_mean_size": 5.9, "mean_absolute_difference_in_changes_between_members_as_percent_of_their_mean_size": 6.7}}}]}